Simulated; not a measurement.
{"formula": "Rb3Cu2MnBr8", "space_group": "P-3m1", "property": "orbital make-up of the electronic states", "method": {"name": "r²SCAN+U+rVV10 (U = 1.7 eV on Mn), with Löwdin's projections of the states", "program": "our DFT code", "known_error": "In our tests on eleven compounds of Cr to Ni, VASP's U, which acts on other orbitals than our DFT code's, gave the d states 1 to 9 points more of the valence edge, in one made the lowest empty state another band's, and moved the d states' centre up by up to 0.4 eV and the anion's p down by up to 0.6 in the five where those were compared, while another choice of orbitals often changes a share by 10 to 60% of itself."}, "notes": ["Our DFT code projects the states on free atoms' orbitals, made orthogonal by Löwdin's method, and our own script averages over energy, so counts and shares are approximate.", "A shell's centre is the mean energy of the middle 80% of its filled states, over all its element's atoms, and its marks are the means around their 10% and 90% points. Its count includes its share of the bonds, so a formally empty shell has one too.", "Energies are from the Fermi level, and states are counted down to −12 eV, or −17 for Rb 4p and Br 4p. A shell may have gaps between its marks, so its centre is a mean and needn't be a level. Weight in a distant band can pull a mark far out, and the centre too.", "The U lowers the filled states of the shell that it acts on and raises the empty ones, so these figures depend on its size.", "Densities of states are of both spins, and are converged to about 5%, except beside narrow peaks and in dips. Those at the Fermi level are averaged over about 0.1 eV, so beside a steep edge they take in its tail.", "The empty d shell of Rb isn't projected on, though those of Ca, Sr and Ba are. So the other atoms' figures take in part of that weight, and can read up to about a fifth higher than they would beside one of those three.", "The rest of the states lies in shells that aren't named, such as most elements' outer s, or in no orbital, as between the atoms. Most metals' empty p shells aren't projected on, so their neighbours' counts and shares take in part of that weight.", "These states are calculated without spin–orbit coupling, which would split Br 4p and Rb 4p.", "The remaining notes are on the crystal's structure and ground state.", "r²SCAN binds monovalent Cu in halides too weakly against divalent Cu and the metal, by 0.3 to 0.5 eV for each Cu atom in our tests against measurement. So it makes the real CuCl, CuBr and CuI unstable, and halides with less Cu too stable.", "r²SCAN+U+rVV10 can choose the wrong magnetic order, or give one to a crystal that really has none."], "caution": "The crystal's structure or ground state is in some doubt; see the notes after the results.", "values": {"filled_shells": {"Rb 4p": {"electrons_per_atom": 6.0, "centre_eV": -10.43, "lower_mark_eV": -10.6, "upper_mark_eV": -10.3}, "Cu 3d": {"electrons_per_atom": 9.6, "centre_eV": -1.51, "lower_mark_eV": -3.2, "upper_mark_eV": -0.5}, "Mn 3d": {"electrons_per_atom": 5.2, "centre_eV": -4.29, "lower_mark_eV": -5.3, "upper_mark_eV": -2.2}, "Br 4p": {"electrons_per_atom": 5.6, "centre_eV": -2.61, "lower_mark_eV": -4.6, "upper_mark_eV": -0.9}}, "states_at_the_fermi_level_per_eV_per_atom": 0.32, "mean_states_per_eV_per_atom_in_ranges_from_the_fermi_level": {"−1.5 to 0 eV": 0.93, "−0.3 to 0 eV": 0.38, "0 to 0.3 eV": 0.24, "0 to 1.5 eV": 0.047}, "shares_at_the_fermi_level_percent": {"Cu 3d": 51, "Br 4p": 44, "Mn 3d": 4, "the rest": 2}, "states_at_the_fermi_level_per_eV_per_atom_of_its_element": {"Cu 3d": 1.15, "Mn 3d": 0.16, "Br 4p": 0.24}}, "structure": {"cell": {"a": 7.333, "c": 9.461}, "sites": [["Rb", "1a", 0, 0, 0], ["Rb", "2d", "1/3", "2/3", 0.3788], ["Cu", "2d", "1/3", "2/3", 0.7955], ["Mn", "1b", 0, 0, 0.5], ["Br", "2d", "1/3", "2/3", 0.0373], ["Br", "6i", 0.1636, 0.8364, 0.6729]], "relaxed_in": "r²SCAN+U+rVV10 (U = 1.7 eV on Mn)", "starting_structure": "a calculated one from the Alexandria database"}, "ground_state": {"method": "r²SCAN+U+rVV10", "program": "our DFT code", "energy_above_hull_meV_per_atom": 52, "magnetic_order": "ferrimagnetic", "kind_of_order_is_decided_in_this_method": false}, "notes_on_the_results": {"notes": ["Within 1.5 eV of the Fermi level the density of states, per eV and atom and averaged over about 0.1 eV, is highest (1.62) at −0.65 eV. It stays above half of that from −1.33 to −0.43 eV. Within 1.5 eV of the Fermi level it is lowest (0.000) at +1.40 eV.", "The remaining notes are on the crystal's structure and ground state.", "The magnetic order is undecided, since the lowest states are too close to rank with confidence.", "The Mn ions lie on a symmetry axis and, by a rough count from the net moment, may have their d level partly filled. Uniform strains that split it led to no clearly lower state, but no run started from a Jahn–Teller distortion that alternates from ion to ion. So r²SCAN+U+rVV10 could have missed a gap that needs such a distortion, or an order of the orbitals or charges.", "The electrons with a U may settle in several states, and this is the lowest that a search found in this cell.", "The ground state's Fermi level lies about 0.2 eV below a gap of about 2.5 eV, with 1 hole between them for every 14 atoms.", "The crystal comes out as a metal with its U, which suits insulators: a U favours moments, and an order of charges or orbitals that would open a gap can be missed."]}, "run_times": {"this_property": ["Our DFT code, r²SCAN+U+rVV10 single point with density of states (14 atoms, 144 k-points, 847-point k-mesh for the density of states, spin-polarised): 76 s on 16 vCPUs (Intel Xeon)."]}}